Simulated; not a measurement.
{"formula": "La2MoO6", "space_group": "I4_1/acd", "property": "effective masses", "method": {"name": "r²SCAN without spin–orbit coupling or phonons, as the bare bands' conductivity masses, averaged over each edge's carriers at 300 K", "program": "The DFT code and BoltzTraP2 26.3.1", "known_error": "We have no test on bands as narrow as its electrons', whose masses depend strongly on the functional, and whose real carriers often hop as small polarons, while in our tests the holes' masses of nine semiconductors were 13% off HSE06's."}, "notes": ["A carrier's mass is the harmonic mean over directions.", "The distance to the next band is the least at one k-point, among the states within 0.1 eV of the edge.", "Values are capped at 50 mₑ. A heavier mass is only rough, and the interpolation's noise can make it far too light.", "Coordinates of k are in the reciprocal axes of the conventional cell.", "The remaining notes are on the crystal's structure and ground state.", "In a wide-gap oxide of Ti, V, Nb, Ta, Mo or W, the gap in r²SCAN is typically 0 to 15% below the measured edge of absorption, by our tests."], "structure": {"origin_choice": 2, "cell": {"a": 5.799, "c": 32.122}, "sites": [["La", "16d", 0, 0.25, 0.0385], ["Mo", "8a", 0, 0.25, 0.375], ["O", "16e", 0.2441, 0, 0.25], ["O", "32g", 0.1667, 0.0816, 0.8398]], "relaxed_in": "r²SCAN", "starting_structure": "a calculated one from the Materials Project"}, "values": {"electron_mass_mₑ": 3.2, "electron_masses_by_direction_mₑ": {"in the ab plane": 2.1, "along c": "over 50"}, "electron_density_of_states_mass_mₑ": 4.6, "effective_density_of_conduction_states_at_300_K_per_cm3": 2.5e+20, "conduction_bottom_at": "Γ", "distance_to_the_next_conduction_band_eV": 0.0, "hole_mass_mₑ": 2.8, "hole_masses_by_direction_mₑ": {"in the ab plane": 1.9, "along c": "over 50"}, "hole_density_of_states_mass_mₑ": 8.8, "effective_density_of_valence_states_at_300_K_per_cm3": 6.6e+20, "valence_top_at": "near k = (0.45, 0, 0.9)", "distance_to_the_next_valence_band_eV": 0.0}, "ground_state": {"method": "r²SCAN", "program": "dft", "energy_above_hull_meV_per_atom": 0, "magnetic_order": "none"}, "notes_on_the_results": {"notes": ["Electrons, whose edge lies at Γ: 2.14 mₑ in the ab plane and 99 along c, with a harmonic mean of 3.18. Their density-of-states mass, with all bands and valleys, is 4.63 mₑ. At the edge's own wavevector, the next band lies 0.01 eV higher. Among the states within 0.1 eV of the edge, that vertical distance falls to zero.", "Holes, whose edge lies at a point near k = (0.45, 0, 0.9): 1.90 mₑ in the ab plane and 75 along c, with a harmonic mean of 2.81. Their density-of-states mass, with all bands and valleys, is 8.81 mₑ. At the edge's own wavevector, the next band lies 0.03 eV lower. Among the states within 0.1 eV of the edge, that vertical distance falls to zero."]}, "run_times": {"this_property": ["r²SCAN single point with band energies, 5 runs (36 atoms, 25 k-points): from 18 s (bands at 18 k-points) to 3.1 min (bands at 320 k-points) on 16 vCPUs, summing to 8.8 min.", "r²SCAN single point with band energies (36 atoms, 25 k-points, bands at 2 k-points): 27 s on 4 vCPUs (Intel Xeon).", "BoltzTraP2, band interpolation and Boltzmann transport (36 atoms, 14 bands, 300 irreducible k-points): 5 s on 4 vCPUs (AMD EPYC).", "Together these used 2.4 vCPU-hours."]}}